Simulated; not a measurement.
{"formula": "Gd2O3", "space_group": "P-3m1", "property": "Raman spectrum", "method": {"name": "harmonic modes at Γ, from force constants by displacements in r²SCAN, and Raman tensors by perturbation theory in PBEsol, with Placzek's formula for a powder's areas at 532 nm and 300 K, off resonance", "program": "The DFT code, with our own scripts for the modes, their symmetries and their areas", "known_error": "In our tests on 11 magnets with a gap, ten of them with a U, half of 62 measured Raman lines were met within 1.2%, and nine in ten within 3.8%."}, "notes": ["Strongest means of largest area. Widths aren't calculated, and a narrow line may stand taller.", "At third order the DFT code takes a magnet only in a GGA without a U, whose gap is usually far too narrow, and the response may then be several times too large. So the lines' areas, the permittivity and any longitudinal frequency are unsettled, and nothing that rests on them counts as a value.", "The magnetic order has less symmetry than the atoms, and the modes are averaged over its domains, so any splitting that it causes is left out.", "Scattering by magnons is left out.", "The remaining notes are on the crystal's structure and ground state.", "A real form can lie above another if it is made at high pressure or temperature. DFT can also misrank two forms, as r²SCAN puts rutile above anatase, and hcp Co above bcc.", "The gap in r²SCAN is typically 20 to 30% too narrow, by our tests.", "r²SCAN can choose the wrong magnetic order, or give one to a crystal that really has none."], "caution": "The crystal's structure or ground state is in some doubt; see the notes after the results.", "structure": {"cell": {"a": 3.726, "c": 5.902}, "sites": [["Gd", "2d", "1/3", "2/3", 0.2481], ["O", "1a", 0, 0, 0], ["O", "2d", "1/3", "2/3", 0.6457]], "relaxed_in": "r²SCAN", "starting_structure": "a calculated one from the Materials Project"}, "values": {"lines_allowed_by_symmetry": 4, "strongest_line_cm-1": null, "strongest_line_percent_of_area": null, "strongest_line_efficiency_1e-9_per_cm_per_sr": null, "total_efficiency_1e-9_per_cm_per_sr": null, "lines": [{"frequency_cm-1": 104, "symmetry": "Eg", "area_percent_of_strongest": null, "kinetic_energy_and_motion": "Gd 98%"}, {"frequency_cm-1": 189, "symmetry": "A1g", "area_percent_of_strongest": null, "kinetic_energy_and_motion": "Gd 97%"}, {"frequency_cm-1": 451, "symmetry": "A1g", "area_percent_of_strongest": null, "kinetic_energy_and_motion": "O 97%"}, {"frequency_cm-1": 473, "symmetry": "Eg", "area_percent_of_strongest": null, "kinetic_energy_and_motion": "O 98%"}], "optical_modes_by_where_symmetry_allows_them": {"Raman": "2A1g + 2Eg", "infrared": "2A2u + 2Eu"}, "mean_electronic_permittivity_in_PBEsol": null}, "ground_state": {"method": "r²SCAN", "program": "dft", "energy_above_hull_meV_per_atom": 30, "magnetic_order": "antiferromagnetic"}, "notes_on_the_results": {"notes": ["By the unsettled areas, the line of largest area, at 473 cm⁻¹ and of symmetry Eg, has an efficiency of 310 × 10⁻⁹ per cm and steradian, and 53% of the area of all the lines. Together, they have 590 × 10⁻⁹ per cm and steradian.", "For the three strongest lines by the unsettled areas, the sites with at least 15% of the kinetic energy are: O2 (98%) in the Eg line at 473 cm⁻¹; Gd (98%) in the Eg line at 104 cm⁻¹; O2 (97%) in the A1g line at 451 cm⁻¹. An element's sites are numbered in the structure's order.", "A separate calculation of its harmonic spectrum, by frozen waves, found no imaginary mode at its own wavevectors.", "The remaining notes are on the crystal's structure and ground state.", "The crystal lies 30 meV per atom above another structure of this formula, a measured one (COD 4004084) in space group Ia-3."]}, "run_times": {"this_property": ["r²SCAN finite-difference Γ-point phonons with their ground state (10 atoms, 60 k-points, spin-polarised): 10 min on 4 vCPUs (Intel Xeon Platinum 8488C).", "PBEsol single point, 3 runs (10 atoms, spin-polarised): from 8 s (60 k-points) to 21 s (288 k-points) on 4 vCPUs (AMD EPYC), summing to 38 s.", "PBEsol DFPT Raman tensors and χ⁽²⁾ with their ground state (10 atoms, 75 k-points, 288-point k-mesh for the field's response in a reduced basis, spin-polarised): 44 min on 16 vCPUs (AMD EPYC).", "PBEsol single point with band energies (10 atoms, 288 k-points, bands at 112 k-points, spin-polarised): 12 s on 16 vCPUs (AMD EPYC).", "PBEsol single point with band energies (10 atoms, 288 k-points, bands at 5 k-points, spin-polarised): 20 s on 4 vCPUs (AMD EPYC).", "Together these used 13 vCPU-hours."]}}